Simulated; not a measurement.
{"formula": "Ta2FeCoIr2Zn2", "space_group": "P-4m2", "property": "relaxed structure and formation energy", "method": {"name": "r²SCAN", "program": "dft", "known_error": "On magnetic metals in our tests, it missed measured formation enthalpies by 0.08 eV per atom and volumes by 2% on average. Its competing phases and elements may have used any of our builds. Put on one zero, their energies agreed within 0.13 meV per atom in nine of ten, but about one magnetic run in fifty ended in another state."}, "notes": ["A learned potential took the relaxation's first steps, and DFT finished it. No distortion of lower symmetry was looked for, except any that an order of spins or orbitals brings, so the crystal may be unstable against one.", "The values with spin–orbit coupling rest on a further run, with no atom moved and the spins started along c. All the others leave it out.", "The hull is built from a list of measured and predicted phases of these elements, in the same method. Most of those were relaxed by a learned potential and then loosely by DFT, which in a few left the potential's cell as it was.", "In our tests the cohesive energies of 22 transition metals missed by 0.4 eV per atom on average, and a compound carries its elements' errors in proportion.", "The states at the Fermi level are averaged over about 0.1 eV.", "A label such as Ir1 counts that element's sites, in the structure's order.", "Our list of phases has no other structure of this formula, so none was compared.", "r²SCAN puts the magnetic metals Cr, Fe and Co too low in energy beside many of their compounds, so one that has been made can seem unstable, most of all where that element is among its competing phases. In our tests, the formation energies of CoSb, Co₂P, Zr₂Co, HfCo₂, FeGe, FeSi and Cr₃Si lay about 0.1 to 0.2 eV per atom above measured ones, but those of Pt's alloys with Cr or Fe (CrPt₃, FePt, FePt₃ and Fe₃Pt) lay about as far below.", "r²SCAN can give a metal moments that are too large, or that the real one lacks, and can choose the wrong order."], "values": {"formation_energy_eV_per_atom": -0.391, "energy_above_hull_meV_per_atom": 44, "cohesive_energy_eV_per_atom": 5.7, "band_gap_eV": 0.0, "states_at_fermi_level_per_eV_per_atom": 0.41, "unenhanced_sommerfeld_coefficient_mJ_per_K2_per_mol_of_atoms": 0.97, "density_g_per_cm3": 14.57, "volume_Å3_per_atom": 14.14, "magnetic_order": "antiferromagnetic", "kind_of_order_is_decided_in_this_method": true, "net_moment_μB_per_formula_unit": 0.0, "formation_energy_with_spin_orbit_eV_per_atom": -0.394, "band_gap_with_spin_orbit_eV": 0.0, "states_at_fermi_level_with_spin_orbit_per_eV_per_atom": 0.42, "dimensions_of_bonding": 3, "is_polar": false, "nearest_neighbours_Å": {"Co–Zn": 2.63, "Ir–Zn": 2.63, "Ta–Fe": 2.63, "Ta–Ir": 2.63}, "neighbours": {"Ta": "2 Fe at 2.63 Å, 4 Ir (2 at 2.63 and 2 at 2.64 Å), 2 Co at 2.64 Å and 6 Zn (2 at 3.04 and 4 at 3.05 Å)", "Fe": "4 Ta at 2.63 Å, 4 Zn at 2.64 Å and 6 Ir (2 at 3.04 and 4 at 3.05 Å)", "Co": "4 Zn at 2.63 Å, 4 Ta at 2.64 Å and 6 Ir (2 at 3.04 and 4 at 3.05 Å)", "Ir1": "4 Ta at 2.63 Å, 4 Zn at 2.64 Å, 2 Co at 3.04 Å and 4 Fe at 3.05 Å", "Ir2": "4 Zn at 2.63 Å, 4 Ta at 2.64 Å, 2 Fe at 3.04 Å and 4 Co at 3.05 Å", "Zn": "2 Co at 2.63 Å, 4 Ir (2 at 2.63 and 2 at 2.64 Å), 2 Fe at 2.64 Å and 6 Ta (2 at 3.04 and 4 at 3.05 Å)"}, "lowest_mixture_of_other_formulas": [{"formula": "TaIrZn", "space_group": "Cmcm", "share_of_atoms": 0.75, "formation_energy_eV_per_atom": -0.508, "structure_is_from": "Alexandria"}, {"formula": "FeCo", "space_group": "Pm-3m", "share_of_atoms": 0.25, "formation_energy_eV_per_atom": -0.219, "structure_is_from": "the Materials Project"}], "energy_above_that_mixture_meV_per_atom": 44}, "structure": {"cell": {"a": 4.31, "c": 6.087}, "sites": [["Ta", "2g", 0, 0.5, 0.2486], ["Fe", "1a", 0, 0, 0], ["Co", "1c", 0.5, 0.5, 0.5], ["Ir", "1b", 0.5, 0.5, 0], ["Ir", "1d", 0, 0, 0.5], ["Zn", "2g", 0, 0.5, 0.7487]], "relaxed_in": "r²SCAN", "before_relaxation": {"source": "a calculated one from the Open Quantum Materials Database", "space_group": "P-4m2", "cell": {"a": 4.315, "c": 6.106}, "sites": [["Ta", "2g", 0, 0.5, 0.2482], ["Fe", "1a", 0, 0, 0], ["Co", "1c", 0.5, 0.5, 0.5], ["Ir", "1b", 0.5, 0.5, 0], ["Ir", "1d", 0, 0, 0.5], ["Zn", "2g", 0, 0.5, 0.7499]]}}, "notes_on_the_results": {"notes": ["The formation energy is relative to bcc Ta, ferromagnetic bcc Fe, ferromagnetic fcc Co (lower in r²SCAN than its usual form), fcc Ir and hcp Zn."]}, "run_times": {"relaxation_and_ground_state": ["The learned potential PET-OMat, first guess at the structure, which DFT may not use (8 atoms): 8 s on 4 vCPUs (AMD EPYC).", "r²SCAN single point, 5 runs (8 atoms, spin-polarised): from 55 s (360 k-points, light settings) to 2.5 min (96 k-points) on 4 vCPUs (AMD EPYC), summing to 6.3 min.", "r²SCAN relaxation, 4 runs (spin-polarised): from 19 s (8 atoms, 360 k-points, 6 steps) to 52 s (16 atoms, 384 k-points, 5 steps) on 16 vCPUs (AMD EPYC), summing to 2.2 min.", "r²SCAN single point, 7 runs (8 atoms): from 11 s (392 k-points, light settings) to 49 s (768 k-points, spin-polarised) on 4 vCPUs (AMD EPYC), summing to 3.0 min.", "r²SCAN single point, 12 runs (spin-polarised): from 15 s (16 atoms, 200 k-points, light settings) to 1.8 min (16 atoms, 400 k-points) on 16 vCPUs (AMD EPYC), summing to 7.5 min.", "r²SCAN single point with band energies (16 atoms, 384 k-points, bands at 184 k-points, spin-polarised): 1.9 min on 16 vCPUs (AMD EPYC).", "r²SCAN single point with density of states (16 atoms, 5×5×5 k-mesh, 10×10×10 k-mesh for the density of states, spin-polarised): 71 s on 16 vCPUs (AMD EPYC).", "r²SCAN+SOC single point with density of states (16 atoms, 5×5×5 k-mesh, 10×10×10 k-mesh for the density of states): 2.1 min on 16 vCPUs (AMD EPYC).", "Together these used 4.6 vCPU-hours."]}}